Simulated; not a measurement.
{"formula": "SrGe2", "space_group": "P-3m1", "property": "Seebeck coefficient against doping and temperature", "of": {"carriers": "electrons"}, "method": {"name": "Boltzmann equation at a constant relaxation time, on r²SCAN's bands with spin–orbit coupling", "program": "The DFT code and BoltzTraP2 26.3.1", "known_error": "In our tests on six undoped semimetals at 300 K, it had the wrong sign in four, and missed the measured coefficients by 9 to 177 μV/K. In later tests with the DFT code on ScAs and WSi₂, whose bands overlap by over 1 eV, it had the right signs, and missed their small coefficients by up to 7 μV/K. Our only test on a doped crystal whose bands overlap by over 0.1 eV in r²SCAN was Cu₃SbSe₄, which is really a semiconductor, and there it missed measured coefficients by up to 340 μV/K."}, "notes": ["BoltzTraP2 interpolated the bands from 743 k-points that symmetry leaves distinct, and misses further points near the edges by about 1 meV.", "Each mass is that of one parabolic band with as many electrons and the same conductivity or Seebeck coefficient. Those are of the electrons alone, and count the undoped crystal's own among them.", "The values without an axis are for grains of all orientations side by side.", "While one sign of carrier conducts, the coefficient depends on how the relaxation time changes with energy, and not on its length. The second set of values has scattering in proportion to the density of states, which in doped crystals missed measurements by more, nearly always falling short, and sometimes had the wrong sign. Among undoped semimetals it had the measured sign in CoSi, NbP, NbAs, TaAs and ScAs, but on r²SCAN's bands not in Fe₂VAl.", "Doping only moves the Fermi level in the static crystal's bands, which is crude at 10²¹ per cm³. Phonon drag and polarons are left out, and whether the crystal can be so doped or so heated isn't calculated.", "The remaining notes are on the crystal's structure and ground state.", "The measured crystal that matches it was made under high pressure, and may be only metastable at normal pressure."], "caution": "Some of these results are doubtful; see the notes after them.", "values": {"net_doping_per_cm3": [1e+18, 1e+19, 1e+20, 1e+21], "seebeck_coefficient_microvolt_per_K": {"300 K": [-19, -19, -23, -28], "600 K": [-31, -32, -39, -58], "900 K": [-41, -42, -51, -80]}, "seebeck_coefficient_with_scattering_by_density_of_states_microvolt_per_K": {"300 K": [17, 16, 8, -19], "600 K": [35, 35, 26, -27], "900 K": [35, 35, 30, -22]}, "seebeck_coefficient_by_axis_microvolt_per_K": {"a": {"300 K": [-23, -24, -27, -29], "600 K": [-39, -40, -46, -59], "900 K": [-52, -53, -61, -82]}, "c": {"300 K": [7, 6, 1, -24], "600 K": [14, 14, 5, -47], "900 K": [21, 20, 10, -57]}}, "conductivity_over_relaxation_time_1e18_per_ohm_m_s": {"300 K": [51, 51, 55, 110], "600 K": [55, 55, 58, 110], "900 K": [60, 61, 64, 110]}, "conductivity_over_relaxation_time_by_axis_1e18_per_ohm_m_s": {"a": {"300 K": [66, 66, 72, 140], "600 K": [70, 70, 76, 150], "900 K": [77, 77, 82, 150]}, "c": {"300 K": [22, 22, 22, 30], "600 K": [24, 24, 24, 32], "900 K": [28, 28, 27, 34]}}, "undoped_seebeck_coefficient_microvolt_per_K": {"300 K": -19, "600 K": -31, "900 K": -41}, "undoped_seebeck_coefficient_with_scattering_by_density_of_states_microvolt_per_K": {"300 K": 17, "600 K": 35, "900 K": 35}, "undoped_seebeck_coefficient_by_axis_microvolt_per_K": {"a": {"300 K": -23, "600 K": -39, "900 K": -52}, "c": {"300 K": 7, "600 K": 14, "900 K": 21}}, "undoped_conductivity_over_relaxation_time_1e18_per_ohm_m_s": {"300 K": 51, "600 K": 55, "900 K": 60}, "undoped_conductivity_over_relaxation_time_by_axis_1e18_per_ohm_m_s": {"a": {"300 K": 66, "600 K": 70, "900 K": 77}, "c": {"300 K": 22, "600 K": 24, "900 K": 28}}, "undoped_carriers_of_each_sign_per_cm3": {"300 K": 1.7e+20, "600 K": 2e+20, "900 K": 2.4e+20}, "fermi_level_above_the_conduction_band_bottom_eV": {"300 K": [0.1, 0.1, 0.13, 0.3], "600 K": [0.09, 0.09, 0.11, 0.29], "900 K": [0.07, 0.07, 0.1, 0.28]}, "conductivity_mass_in_electron_masses": {"300 K": [0.27, 0.27, 0.27, 0.29], "600 K": [0.27, 0.27, 0.28, 0.29], "900 K": [0.28, 0.28, 0.28, 0.29]}, "seebeck_mass_in_electron_masses": {"300 K": [1.1, 1.1, 1.1, 1.3], "600 K": [1.2, 1.2, 1.2, 1.4], "900 K": [1.3, 1.3, 1.3, 1.4]}, "highest_power_factor_over_relaxation_time_1e10_W_per_m_K2_s": {"300 K": 8.5, "600 K": 36, "900 K": 72}, "doping_at_that_power_factor_per_cm3": {"300 K": 1e+21, "600 K": 1e+21, "900 K": 1e+21}, "seebeck_coefficient_at_that_power_factor_microvolt_per_K": {"300 K": -28, "600 K": -58, "900 K": -80}, "overlap_of_these_bands_eV": 0.32}, "structure": {"cell": {"a": 4.124, "c": 5.166}, "sites": [["Sr", "1a", 0, 0, 0], ["Ge", "2d", "1/3", "2/3", 0.4046]], "relaxed_in": "r²SCAN", "starting_structure": "a measured one from the Crystallography Open Database"}, "ground_state": {"method": "r²SCAN", "program": "dft", "energy_above_hull_meV_per_atom": 0, "magnetic_order": "none"}, "notes_on_the_results": {"notes": ["The undoped crystal's own electrons and holes change the coefficient by 10 μV/K or more up to 10²¹ per cm³ at 300 K, up to 10²¹ at 600 K and up to 10²¹ at 900 K, and the second set's often at heavier doping and lower temperature too. Those values hang on the overlap, and on giving electrons and holes the same relaxation time. r²SCAN can close a real gap. HSE06 gives these bands no gap.", "The bands have an overlap of 0.32 eV, against an overlap of 0.37 eV without spin–orbit coupling. A narrow gap or an overlap can change much with the method, and these results with it.", "Within 0.3 eV of their bottom, the conduction bands have minima at M (3 valleys) and at Γ (one valley, 0.18 eV higher). Valleys with a barrier of under 15 meV between them count as one.", "If the real crystal has a gap, even HSE06 may leave it too narrow or closed, since the structure was relaxed without one, which can move the bonds that set it.", "The undoped values hang on the overlap, and the coefficient above all on the assumption that electrons and holes have the same relaxation time. At 300, 600 and 900 K the two sets disagree even in its sign, so the bands alone don't settle it.", "The highest power factor is sought among the dopings of 10¹⁷ to 10²¹ per cm³ that give the coefficient the carriers' own sign, and leave the Fermi level within 0.5 eV of the overlap. At 300, 600 and 900 K it is still rising at one of those limits. At 300, 600 and 900 K its coefficient is under 100 μV/K in size, so the carriers' own conduction of heat would leave a poor thermoelectric."]}, "run_times": {"this_property": ["r²SCAN+SOC single point with band energies, 4 runs (3 atoms, 800 k-points): from 8 s (bands at 62 k-points) to 15 s (bands at 255 k-points) on 16 vCPUs (AMD EPYC), summing to 47 s.", "BoltzTraP2, band interpolation and Boltzmann transport (3 atoms, 5 bands, 743 irreducible k-points): 53 s on 4 vCPUs (AMD EPYC).", "BoltzTraP2, band interpolation and search for valleys (3 atoms, 5 bands, 743 irreducible k-points): 45 s on 4 vCPUs (AMD EPYC).", "Together these used 19 vCPU-minutes."]}}